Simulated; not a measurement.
{"formula": "BaY2ZnO5", "space_group": "Pnma", "property": "orbital make-up of the electronic states", "method": {"name": "r²SCAN, with Löwdin's projections of the states", "program": "our DFT code", "known_error": "In our tests on 61 crystals, our DFT code and VASP agreed within 0.05 eV on a centre and 1 point on a share nine times in ten, but another choice of orbitals often changes a share by 10 to 60% of itself, and typically moves a centre by 0.1 eV, or by 0.3 for an early metal's d and 0.7 for a metal's p."}, "notes": ["Our DFT code projects the states on free atoms' orbitals, made orthogonal by Löwdin's method, and our own script averages over energy, so counts and shares are approximate.", "A shell's centre is the mean energy of the middle 80% of its filled states, over all its element's atoms, and its marks are the means around their 10% and 90% points. Its count includes its share of the bonds, so a formally empty shell has one too.", "What a shell has below the lowest energy that is counted, as in the 2s bands of N, O and F, is left out, so its count can be short.", "In our tests against measurement (in arXiv:1505.05245 and arXiv:2007.11150), r²SCAN put the d states of Zn and Cd 1.6 to 3.2 eV too high.", "Energies are from the valence-band top, and states are counted down to −12 eV, or −17 for Ba 5p and Zn 3d. A shell may have gaps between its marks, so its centre is a mean and needn't be a level. Weight in a distant band can pull a mark far out, and the centre too.", "The shares of the highest filled and the lowest empty state are means over any states that are degenerate with them. Those within 0.3 eV can differ, since a flatter band nearby can outweigh that state.", "The rest of the states lies in shells that aren't named, such as most elements' outer s, or in no orbital, as between the atoms. Most metals' empty p shells aren't projected on, so their neighbours' counts and shares take in part of that weight.", "The empty d shell of Ba is projected on for the shares, and not for the counts.", "The d shells of Ba and Y are wide enough to take in part of the neighbours' states, so their weight in the filled states can be too high.", "These states are calculated without spin–orbit coupling, which would split Ba 5p.", "The remaining notes are on the crystal's structure and ground state.", "The gap in r²SCAN is typically 20 to 30% too narrow, by our tests."], "values": {"filled_shells": {"Ba 5p": {"electrons_per_atom": 5.9, "centre_eV": -11.39, "lower_mark_eV": -11.6, "upper_mark_eV": -10.6}, "Y 4d": {"electrons_per_atom": 1.3, "centre_eV": -2.8, "lower_mark_eV": -4.9, "upper_mark_eV": -1.3}, "Zn 3d": {"electrons_per_atom": 9.9, "centre_eV": -5.09, "lower_mark_eV": -5.4, "upper_mark_eV": -2.7}, "O 2p": {"electrons_per_atom": 5.1, "centre_eV": -2.06, "lower_mark_eV": -4.2, "upper_mark_eV": -0.8}}, "shares_within_0.3_eV_of_the_valence_band_top_percent": {"O 2p": 83, "Zn 3d": 12, "Y 4d": 2, "the rest": 2}, "shares_within_0.3_eV_of_the_conduction_band_bottom_percent": {"Y 4d": 47, "Ba 5d": 26, "O 2p": 12, "Zn 3d": 1, "the rest": 14}, "shares_of_the_highest_filled_state_percent": {"O 2p": 84, "Zn 3d": 14, "the rest": 2}, "shares_of_the_lowest_empty_state_percent": {"Y 4d": 37, "Ba 5d": 17, "O 2p": 12, "Zn 3d": 1, "the rest": 34}}, "structure": {"cell": {"a": 12.328, "b": 5.71, "c": 7.073}, "sites": [["Ba", "4c", 0.1004, 0.25, 0.0769], ["Y", "4c", 0.2079, 0.25, 0.6198], ["Y", "4c", 0.4255, 0.25, 0.8994], ["Zn", "4c", 0.3497, 0.25, 0.3087], ["O", "4c", 0.3993, 0.25, 0.5738], ["O", "8d", 0.0657, 0.5029, 0.6659], ["O", "8d", 0.2249, 0.4984, 0.358]], "relaxed_in": "r²SCAN", "starting_structure": "a measured one from the Crystallography Open Database"}, "ground_state": {"method": "r²SCAN", "program": "our DFT code", "energy_above_hull_meV_per_atom": 1, "magnetic_order": "none"}, "notes_on_the_results": {"notes": ["The highest energy at which Ba 5p holds most of the states is −11.09 eV, and the next band begins 5.50 eV above that."]}, "run_times": {"this_property": ["Our DFT code, r²SCAN single point with density of states, 2 runs (36 atoms, 60 k-points, 400-point k-mesh for the density of states): 73 to 76 s each on 16 vCPUs (AMD EPYC).", "Of these, the runs added for the analysis of the shells (methods run: r²SCAN) used 20 vCPU-minutes.", "Of these, the runs added for the analysis of the band edges (methods run: r²SCAN) used 19 vCPU-minutes.", "A calculation may also rest on runs that weren't added for it."]}}